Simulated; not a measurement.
{"series": "A free film of a compound in the phase tetragonal (P4₂/nmc) with (001) faces, 6 layers of cations thick, at its crystal's own lattice, with 3 × (H2O taken up) on each face of the cell", "what_changes": "the compound", "about": "These values are gathered from the members' own records, and the series may have further members that aren't given here. A pair of members is compared in the methods that have both. The methods disagree on it if two put it in opposite orders, each by more than any stated margin, and it's otherwise too close to tell if one is within that margin. Signs are counted likewise. A percentage is null where the mean size is within the margin. Agreement between methods doesn't show that they're right.", "quantities": [{"quantity": "the mean surface energy of its two faces, against free H2O at 0 K, in J/m²", "methods_and_checks": ["Single points, in VASP unless another code is named, on r²SCAN+rVV10 structures that the learned potential PET-MAD searched, at 0 K with static nuclei. One-shot HSE06 is HSE06's energy and levels on r²SCAN+rVV10's orbitals, without self-consistency. r²SCAN+rVV10's adsorption energies of water, with no vibrations, against 10 heats measured on oxides' powders: 39% off on average (our mark is 25%), and 10 are too large in size; the changes between them are 59% off (mark 50%), and 26 of 33 go the right way. This missed our marks. r²SCAN+rVV10's adsorption energies of water and ammonia, with no vibrations, against 6 from thermal desorption off single faces of TiO2 and MgO: 24% off on average (our mark is 25%), and 5 are too large in size; the changes between them are 40% off (mark 50%), and 6 of 6 go the right way. This met our marks. r²SCAN+rVV10's surface energies with water, against 7 measured on powders: 62% off on average (our mark is 25%), and 0 are too large in size; the changes between them are 92% off (mark 50%), and 13 of 17 go the right way. This missed our marks. A search with twice the effort, from another seed, found a lower form, by over 0.02 J/m², in 3 of 34 films with an ending or moved ions that keep their phase. The largest gain was 0.09 J/m², or 8% of their mean surface energy. The records give the forms so found, but a film with no such start may have missed as much."], "members": [{"member": "HfO2", "note": "A film that we count as having left this phase is 0.56 J/m² lower in r²SCAN+rVV10. Any faces with which it leaves its phase are passed over, so its faces needn't be those that it has at other thicknesses. The bare film that its change counts from is only metastable, 0.19 J/m² over one that has left the phase, in r²SCAN+rVV10. Some of its molecules are on no cation, and its levels depend on how those are turned, so they aren't compared.", "r²SCAN+rVV10": -0.3, "r²SCAN": -0.267, "PBEsol": -0.415, "LDA": -0.941, "one-shot HSE06": -0.037, "HSE06": -0.046}, {"member": "ZrO2", "note": "A film that we count as having left this phase is 0.28 J/m² lower in r²SCAN+rVV10. Any faces with which it leaves its phase are passed over, so its faces needn't be those that it has at other thicknesses. The bare film that its change counts from is only metastable, 0.03 J/m² over one that has left the phase, in r²SCAN+rVV10. Some of its molecules are on no cation, and its levels depend on how those are turned, so they aren't compared.", "r²SCAN+rVV10": -0.33, "r²SCAN": -0.294, "PBEsol": -0.425, "LDA": -0.929, "one-shot HSE06": -0.07, "HSE06": -0.081}, {"member": "Hf0.5Zr0.5O2", "note": "A film that we count as having left this phase is 0.41 J/m² lower in r²SCAN+rVV10. Any faces with which it leaves its phase are passed over, so its faces needn't be those that it has at other thicknesses. The bare film that its change counts from is only metastable, 0.13 J/m² over one that has left the phase, in r²SCAN+rVV10. Some of its molecules are on no cation, and its levels depend on how those are turned, so they aren't compared.", "r²SCAN+rVV10": -0.324, "r²SCAN": -0.288, "PBEsol": -0.432, "LDA": -0.952, "one-shot HSE06": -0.057, "HSE06": -0.067}], "agreement": {"margin": 0.02, "all methods": {"on_each_member's_sign": {"agree": 3, "disagree": 0}, "on_each_pair's_order": {"agree": 0, "disagree": 0, "too_close_to_tell": 3}}, "r²SCAN against r²SCAN+rVV10": {"on_each_member's_sign": {"agree": 3, "disagree": 0}, "on_each_pair's_order": {"agree": 2, "disagree": 0, "too_close_to_tell": 1}, "mean_difference": 0.035, "mean_absolute_difference_as_percent_of_the_mean_size": 11.0, "mean_absolute_difference_in_changes_between_members_as_percent_of_their_mean_size": 10.0}, "PBEsol against r²SCAN+rVV10": {"on_each_member's_sign": {"agree": 3, "disagree": 0}, "on_each_pair's_order": {"agree": 0, "disagree": 0, "too_close_to_tell": 3}, "mean_difference": -0.106, "mean_absolute_difference_as_percent_of_the_mean_size": 33.3, "mean_absolute_difference_in_changes_between_members_as_percent_of_their_mean_size": 66.7}, "LDA against r²SCAN+rVV10": {"on_each_member's_sign": {"agree": 3, "disagree": 0}, "on_each_pair's_order": {"agree": 0, "disagree": 0, "too_close_to_tell": 3}, "mean_difference": -0.623, "mean_absolute_difference_as_percent_of_the_mean_size": 195.8, "mean_absolute_difference_in_changes_between_members_as_percent_of_their_mean_size": 140.0}, "one-shot HSE06 against r²SCAN+rVV10": {"on_each_member's_sign": {"agree": 3, "disagree": 0}, "on_each_pair's_order": {"agree": 1, "disagree": 0, "too_close_to_tell": 2}, "mean_difference": 0.263, "mean_absolute_difference_as_percent_of_the_mean_size": 82.8, "mean_absolute_difference_in_changes_between_members_as_percent_of_their_mean_size": 23.3}, "HSE06 against r²SCAN+rVV10": {"on_each_member's_sign": {"agree": 3, "disagree": 0}, "on_each_pair's_order": {"agree": 2, "disagree": 0, "too_close_to_tell": 1}, "mean_difference": 0.253, "mean_absolute_difference_as_percent_of_the_mean_size": 79.7, "mean_absolute_difference_in_changes_between_members_as_percent_of_their_mean_size": 26.7}}}, {"quantity": "the film's energy over the compound's usual crystal, against free H2O at 0 K, in meV per cation", "methods_and_checks": ["Single points, in VASP unless another code is named, on r²SCAN+rVV10 structures that the learned potential PET-MAD searched, at 0 K with static nuclei. One-shot HSE06 is HSE06's energy and levels on r²SCAN+rVV10's orbitals, without self-consistency. r²SCAN+rVV10's adsorption energies of water, with no vibrations, against 10 heats measured on oxides' powders: 39% off on average (our mark is 25%), and 10 are too large in size; the changes between them are 59% off (mark 50%), and 26 of 33 go the right way. This missed our marks. r²SCAN+rVV10's adsorption energies of water and ammonia, with no vibrations, against 6 from thermal desorption off single faces of TiO2 and MgO: 24% off on average (our mark is 25%), and 5 are too large in size; the changes between them are 40% off (mark 50%), and 6 of 6 go the right way. This met our marks. r²SCAN+rVV10's surface energies with water, against 7 measured on powders: 62% off on average (our mark is 25%), and 0 are too large in size; the changes between them are 92% off (mark 50%), and 13 of 17 go the right way. This missed our marks. A search with twice the effort, from another seed, found a lower form, by over 0.02 J/m², in 3 of 34 films with an ending or moved ions that keep their phase. The largest gain was 0.09 J/m², or 8% of their mean surface energy. The records give the forms so found, but a film with no such start may have missed as much."], "members": [{"member": "HfO2", "note": "A film that we count as having left this phase is 0.56 J/m² lower in r²SCAN+rVV10. Any faces with which it leaves its phase are passed over, so its faces needn't be those that it has at other thicknesses. The bare film that its change counts from is only metastable, 0.19 J/m² over one that has left the phase, in r²SCAN+rVV10. Some of its molecules are on no cation, and its levels depend on how those are turned, so they aren't compared.", "r²SCAN+rVV10": 48.4, "r²SCAN": 77.0, "PBEsol": 25.1, "LDA": -134.3, "one-shot HSE06": 145.8, "HSE06": 142.5}, {"member": "ZrO2", "note": "A film that we count as having left this phase is 0.28 J/m² lower in r²SCAN+rVV10. Any faces with which it leaves its phase are passed over, so its faces needn't be those that it has at other thicknesses. The bare film that its change counts from is only metastable, 0.03 J/m² over one that has left the phase, in r²SCAN+rVV10. Some of its molecules are on no cation, and its levels depend on how those are turned, so they aren't compared.", "r²SCAN+rVV10": -27.9, "r²SCAN": 0.7, "PBEsol": -35.7, "LDA": -195.1, "one-shot HSE06": 77.7, "HSE06": 73.6}, {"member": "Hf0.5Zr0.5O2", "note": "A film that we count as having left this phase is 0.41 J/m² lower in r²SCAN+rVV10. Any faces with which it leaves its phase are passed over, so its faces needn't be those that it has at other thicknesses. The bare film that its change counts from is only metastable, 0.13 J/m² over one that has left the phase, in r²SCAN+rVV10. Some of its molecules are on no cation, and its levels depend on how those are turned, so they aren't compared.", "r²SCAN+rVV10": 8.1, "r²SCAN": 37.0, "PBEsol": -8.4, "LDA": -169.3, "one-shot HSE06": 110.2, "HSE06": 106.5}], "agreement": {"margin": 3.0, "all methods": {"on_each_member's_sign": {"agree": 0, "disagree": 3}, "on_each_pair's_order": {"agree": 3, "disagree": 0}}, "r²SCAN against r²SCAN+rVV10": {"on_each_member's_sign": {"agree": 2, "disagree": 0, "too_close_to_tell": 1}, "on_each_pair's_order": {"agree": 3, "disagree": 0}, "mean_difference": 28.7, "mean_absolute_difference_as_percent_of_the_mean_size": 102.0, "mean_absolute_difference_in_changes_between_members_as_percent_of_their_mean_size": 0.4}, "PBEsol against r²SCAN+rVV10": {"on_each_member's_sign": {"agree": 2, "disagree": 1}, "on_each_pair's_order": {"agree": 3, "disagree": 0}, "mean_difference": -15.9, "mean_absolute_difference_as_percent_of_the_mean_size": 56.4, "mean_absolute_difference_in_changes_between_members_as_percent_of_their_mean_size": 20.3}, "LDA against r²SCAN+rVV10": {"on_each_member's_sign": {"agree": 1, "disagree": 2}, "on_each_pair's_order": {"agree": 3, "disagree": 0}, "mean_difference": -176.0, "mean_absolute_difference_as_percent_of_the_mean_size": 624.8, "mean_absolute_difference_in_changes_between_members_as_percent_of_their_mean_size": 20.3}, "one-shot HSE06 against r²SCAN+rVV10": {"on_each_member's_sign": {"agree": 2, "disagree": 1}, "on_each_pair's_order": {"agree": 3, "disagree": 0}, "mean_difference": 102.0, "mean_absolute_difference_as_percent_of_the_mean_size": 361.5, "mean_absolute_difference_in_changes_between_members_as_percent_of_their_mean_size": 10.7}, "HSE06 against r²SCAN+rVV10": {"on_each_member's_sign": {"agree": 2, "disagree": 1}, "on_each_pair's_order": {"agree": 3, "disagree": 0}, "mean_difference": 98.0, "mean_absolute_difference_as_percent_of_the_mean_size": 348.3, "mean_absolute_difference_in_changes_between_members_as_percent_of_their_mean_size": 9.7}}}, {"quantity": "the energy of the change from the bare film, against free H2O at 0 K, in eV for each (H2O taken up)", "methods_and_checks": ["Single points, in VASP unless another code is named, on r²SCAN+rVV10 structures that the learned potential PET-MAD searched, at 0 K with static nuclei. One-shot HSE06 is HSE06's energy and levels on r²SCAN+rVV10's orbitals, without self-consistency. r²SCAN+rVV10's adsorption energies of water, with no vibrations, against 10 heats measured on oxides' powders: 39% off on average (our mark is 25%), and 10 are too large in size; the changes between them are 59% off (mark 50%), and 26 of 33 go the right way. This missed our marks. r²SCAN+rVV10's adsorption energies of water and ammonia, with no vibrations, against 6 from thermal desorption off single faces of TiO2 and MgO: 24% off on average (our mark is 25%), and 5 are too large in size; the changes between them are 40% off (mark 50%), and 6 of 6 go the right way. This met our marks. r²SCAN+rVV10's surface energies with water, against 7 measured on powders: 62% off on average (our mark is 25%), and 0 are too large in size; the changes between them are 92% off (mark 50%), and 13 of 17 go the right way. This missed our marks. A search with twice the effort, from another seed, found a lower form, by over 0.02 J/m², in 3 of 34 films with an ending or moved ions that keep their phase. The largest gain was 0.09 J/m², or 8% of their mean surface energy. The records give the forms so found, but a film with no such start may have missed as much."], "members": [{"member": "HfO2", "note": "A film that we count as having left this phase is 0.56 J/m² lower in r²SCAN+rVV10. Any faces with which it leaves its phase are passed over, so its faces needn't be those that it has at other thicknesses. The bare film that its change counts from is only metastable, 0.19 J/m² over one that has left the phase, in r²SCAN+rVV10. Some of its molecules are on no cation, and its levels depend on how those are turned, so they aren't compared.", "r²SCAN+rVV10": -1.097, "r²SCAN": -0.927, "PBEsol": -0.983, "LDA": -1.422, "one-shot HSE06": -0.724, "HSE06": -0.727}, {"member": "ZrO2", "note": "A film that we count as having left this phase is 0.28 J/m² lower in r²SCAN+rVV10. Any faces with which it leaves its phase are passed over, so its faces needn't be those that it has at other thicknesses. The bare film that its change counts from is only metastable, 0.03 J/m² over one that has left the phase, in r²SCAN+rVV10. Some of its molecules are on no cation, and its levels depend on how those are turned, so they aren't compared.", "r²SCAN+rVV10": -1.064, "r²SCAN": -0.903, "PBEsol": -0.957, "LDA": -1.394, "one-shot HSE06": -0.72, "HSE06": -0.728}, {"member": "Hf0.5Zr0.5O2", "note": "A film that we count as having left this phase is 0.41 J/m² lower in r²SCAN+rVV10. Any faces with which it leaves its phase are passed over, so its faces needn't be those that it has at other thicknesses. The bare film that its change counts from is only metastable, 0.13 J/m² over one that has left the phase, in r²SCAN+rVV10. Some of its molecules are on no cation, and its levels depend on how those are turned, so they aren't compared.", "r²SCAN+rVV10": -1.081, "r²SCAN": -0.914, "PBEsol": -0.974, "LDA": -1.416, "one-shot HSE06": -0.723, "HSE06": -0.728}], "agreement": {"margin": 0.03, "all methods": {"on_each_member's_sign": {"agree": 3, "disagree": 0}, "on_each_pair's_order": {"agree": 0, "disagree": 0, "too_close_to_tell": 3}}, "r²SCAN against r²SCAN+rVV10": {"on_each_member's_sign": {"agree": 3, "disagree": 0}, "on_each_pair's_order": {"agree": 0, "disagree": 0, "too_close_to_tell": 3}, "mean_difference": 0.166, "mean_absolute_difference_as_percent_of_the_mean_size": 15.4, "mean_absolute_difference_in_changes_between_members_as_percent_of_their_mean_size": null}, "PBEsol against r²SCAN+rVV10": {"on_each_member's_sign": {"agree": 3, "disagree": 0}, "on_each_pair's_order": {"agree": 0, "disagree": 0, "too_close_to_tell": 3}, "mean_difference": 0.109, "mean_absolute_difference_as_percent_of_the_mean_size": 10.1, "mean_absolute_difference_in_changes_between_members_as_percent_of_their_mean_size": null}, "LDA against r²SCAN+rVV10": {"on_each_member's_sign": {"agree": 3, "disagree": 0}, "on_each_pair's_order": {"agree": 0, "disagree": 0, "too_close_to_tell": 3}, "mean_difference": -0.33, "mean_absolute_difference_as_percent_of_the_mean_size": 30.5, "mean_absolute_difference_in_changes_between_members_as_percent_of_their_mean_size": null}, "one-shot HSE06 against r²SCAN+rVV10": {"on_each_member's_sign": {"agree": 3, "disagree": 0}, "on_each_pair's_order": {"agree": 0, "disagree": 0, "too_close_to_tell": 3}, "mean_difference": 0.358, "mean_absolute_difference_as_percent_of_the_mean_size": 33.2, "mean_absolute_difference_in_changes_between_members_as_percent_of_their_mean_size": null}, "HSE06 against r²SCAN+rVV10": {"on_each_member's_sign": {"agree": 3, "disagree": 0}, "on_each_pair's_order": {"agree": 0, "disagree": 0, "too_close_to_tell": 3}, "mean_difference": 0.353, "mean_absolute_difference_as_percent_of_the_mean_size": 32.7, "mean_absolute_difference_in_changes_between_members_as_percent_of_their_mean_size": null}}}, {"quantity": "the mean surface stress, in N/m", "methods_and_checks": ["Single points, in VASP unless another code is named, on r²SCAN+rVV10 structures that the learned potential PET-MAD searched, at 0 K with static nuclei. One-shot HSE06 is HSE06's energy and levels on r²SCAN+rVV10's orbitals, without self-consistency. It hasn't been checked against measurements. A search with twice the effort, from another seed, found a lower form, by over 0.02 J/m², in 3 of 34 films with an ending or moved ions that keep their phase. The largest gain was 0.09 J/m², or 8% of their mean surface energy. The records give the forms so found, but a film with no such start may have missed as much."], "members": [{"member": "HfO2", "note": "A film that we count as having left this phase is 0.56 J/m² lower in r²SCAN+rVV10. Any faces with which it leaves its phase are passed over, so its faces needn't be those that it has at other thicknesses. The bare film that its change counts from is only metastable, 0.19 J/m² over one that has left the phase, in r²SCAN+rVV10. Some of its molecules are on no cation, and its levels depend on how those are turned, so they aren't compared.", "r²SCAN+rVV10": -0.59}, {"member": "ZrO2", "note": "A film that we count as having left this phase is 0.28 J/m² lower in r²SCAN+rVV10. Any faces with which it leaves its phase are passed over, so its faces needn't be those that it has at other thicknesses. The bare film that its change counts from is only metastable, 0.03 J/m² over one that has left the phase, in r²SCAN+rVV10. Some of its molecules are on no cation, and its levels depend on how those are turned, so they aren't compared.", "r²SCAN+rVV10": -0.61}, {"member": "Hf0.5Zr0.5O2", "note": "A film that we count as having left this phase is 0.41 J/m² lower in r²SCAN+rVV10. Any faces with which it leaves its phase are passed over, so its faces needn't be those that it has at other thicknesses. The bare film that its change counts from is only metastable, 0.13 J/m² over one that has left the phase, in r²SCAN+rVV10. Some of its molecules are on no cation, and its levels depend on how those are turned, so they aren't compared.", "r²SCAN+rVV10": -0.62}]}]}